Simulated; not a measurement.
{"formula": "Cs2CmBr6", "space_group": "P-3m1", "property": "magnetic ground state among collinear orders", "method": {"name": "r²SCAN+rVV10", "program": "dft", "known_error": "On compounds of Ce, Yb and the actinides in our tests, it told rightly whether a magnet has a net moment or is an antiferromagnet in 29 of 41, and gave moments to 30 of 43 that have no magnetic order."}, "notes": ["The moments are spins alone, and a site's is that within a sphere whose radius is about 0.4 of its atom's shortest bond.", "The values with spin–orbit coupling rest on a further run, with no atom moved and the spins started along c. All the others leave it out.", "The polarisation is averaged over about 0.1 eV.", "Nearly all the compounds of Cm from which the hull is built are copies of like elements' compounds, so a missing competing phase is likelier than usual.", "A partly filled 5f shell has several states in r²SCAN, and a calculation can end in one that is up to 0.1 eV per atom above the lowest, with another gap and another ranking of the magnetic orders.", "The moments on curium are the spins alone, without the orbital moment, which opposes the spin and is usually as large or larger. The real moments on curium, and their order, may be quite different, or they may vanish."], "caution": "Some of these results are doubtful; see the notes after them.", "values": {"magnetic_order": "ferromagnetic", "kind_of_order_is_decided_in_this_method": true, "net_moment_μB_per_formula_unit": 6.0, "magnetisation_T": 0.22, "site_moments_μB": {"Cm": 6.54, "Br": -0.11}, "spin_polarisation_at_fermi_level_percent": 100, "whole_band_gap_of_the_insulating_spin_eV": 3.38, "with_spin_orbit": {"sizes_of_spin_moments_μB": {"Cm": 6.34}, "net_spin_moment_μB_per_formula_unit": 5.93}, "without_it_on_the_same_k_points": {"sizes_of_spin_moments_μB": {"Cm": 6.55}, "net_spin_moment_μB_per_formula_unit": 6.0}, "list_of_orders": [{"order": "parallel spins", "energy_meV_per_magnetic_atom": 0}, {"order": "spins opposed in half of the Cm–Cm pairs at 6.37 Å and none at 7.66 Å", "energy_meV_per_magnetic_atom": 9.5}, {"order": "spins opposed in all of the Cm–Cm pairs at 6.37 Å and none at 7.66 Å", "energy_meV_per_magnetic_atom": 15.7}, {"order": "spins opposed in none of the Cm–Cm pairs at 6.37 Å and 2/3 at 7.66 Å", "energy_meV_per_magnetic_atom": 64}]}, "structure": {"cell": {"a": 7.638, "c": 6.398}, "sites": [["Cs", "2d", "1/3", "2/3", 0.2532], ["Cm", "1a", 0, 0, 0], ["Br", "6i", 0.1732, 0.8268, 0.7501]], "relaxed_in": "r²SCAN+rVV10", "starting_structure": "a guess, made by putting other elements into another crystal's structure, with its cell estimated from like compounds, by learned potentials and a fit to DFT's volumes"}, "ground_state": {"method": "r²SCAN+rVV10", "program": "dft", "energy_above_hull_meV_per_atom": 73}, "notes_on_the_results": {"notes": ["By their coarse meshes of k-points, the list's energies can be several meV off.", "This is the lowest state found from seven collinear starts. The list's distances and energies, per Cm, are from rougher runs with fewer k-points, on the structure relaxed from parallel spins. With the two compared states relaxed and with the full k-points, the best other state of short period (spins opposed in all of the pairs at 6.37 Å and none at 7.66 Å) lies 10.1 meV per Cm higher. An order that turns over less often, as with two layers up and two down, or unevenly, as with one spin in four, lies closer to parallel spins, at +7.2 meV per Cm with the full k-points, but isn't counted as the best other state. The list leaves out further states, from +83 up.", "It is a half-metal, with its gap in the minority spin. r²SCAN puts the filled 5f levels of curium too high and the empty ones too low, which can close a gap, and then makes its magnetic order and spin polarisation unreliable. Such salts are usually insulators, so the real crystal may well have a gap.", "r²SCAN+rVV10 can choose the wrong magnetic order in a metal."]}}